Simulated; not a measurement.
{"formula": "BaMn3(PO4)3", "space_group": "Imma", "property": "infrared spectrum", "method": {"name": "r²SCAN+U (U = 1.7 eV on Mn), from the harmonic vibrations at Γ and the Born charges, with those charges from Berry phases, and with the electronic permittivity in HSE06", "program": "dft", "known_error": "In our tests of r²SCAN on 200 measured infrared and Raman lines of 41 crystals, half of the frequencies were within 1.6% and nine in ten within 7%, soft ones worst, but no intensity was compared with a measurement; none of those tests was on a magnet."}, "notes": ["In our tests HSE06's electronic permittivity was 5% below the measured one in MnO, and 7 to 25% below PBEsol+U's in four oxides.", "By symmetry, the optical modes are 14Ag + 12B1g + 13B2g + 15B3g, seen in Raman spectra alone; 17B1u + 14B2u + 15B3u, seen in infrared spectra alone; and 11Au, seen in neither.", "Only a few kinds of bond are examined in naming a mode's motion, so it may also stretch others.", "The lines are at their harmonic, transverse frequencies. Stability away from Γ wasn't calculated. Intensities are areas, averaged over directions and for a mole of the formula as it's written. A relative one has the largest as 100, and is null where symmetry forbids the line. Brackets give the direction of the field that is absorbed. Only the main shares of the kinetic energy are given.", "The remaining notes are on the crystal's structure and ground state.", "In our tests on oxides of divalent Mn or Ni, the gap in r²SCAN with a U was mostly too narrow, by up to 1.8 eV.", "r²SCAN+U can choose the wrong magnetic order, or give one to a crystal that really has none."], "caution": "The crystal's structure or ground state is in some doubt; see the notes after the results.", "structure": {"cell": {"a": 10.407, "b": 14.005, "c": 6.729}, "sites": [["Ba", "4e", 0, 0.25, 0.3871], ["Mn", "4a", 0, 0, 0], ["Mn", "8g", 0.25, 0.6322, 0.25], ["P", "4e", 0, 0.25, 0.8995], ["P", "8g", 0.25, 0.0707, 0.25], ["O", "8h", 0, 0.1598, 0.0263], ["O", "8i", 0.1183, 0.25, 0.7581], ["O", "16j", 0.1381, 0.0018, 0.7999], ["O", "16j", 0.2113, 0.1304, 0.4287]], "relaxed_in": "r²SCAN+U (U = 1.7 eV on Mn)", "starting_structure": "a measured one from the Crystallography Open Database"}, "values": {"infrared_active_lines": 46, "strongest_line_cm-1": 836, "its_intensity_km_per_mol": 4305, "total_intensity_km_per_mol": 16213, "highest_polar_longitudinal_frequency_cm-1": 1183, "lines": [{"frequency_cm-1": 67, "symmetry": "B3g", "relative_intensity": null, "raman_active": true, "kinetic_energy": "Ba 83%"}, {"frequency_cm-1": 79, "symmetry": "Ag", "relative_intensity": null, "raman_active": true, "kinetic_energy": "Ba 71%, O 18%"}, {"frequency_cm-1": 79, "symmetry": "B1g", "relative_intensity": null, "raman_active": true, "kinetic_energy": "Mn 41%, O 40%, P 19%", "motion": "shifts PO₄ groups"}, {"frequency_cm-1": 84, "symmetry": "B3u (∥ a)", "relative_intensity": 0, "raman_active": false, "kinetic_energy": "Mn 37%, Ba 36%, O 21%"}, {"frequency_cm-1": 88, "symmetry": "B2g", "relative_intensity": null, "raman_active": true, "kinetic_energy": "Ba 73%"}, {"frequency_cm-1": 90, "symmetry": "B3g", "relative_intensity": null, "raman_active": true, "kinetic_energy": "Mn 55%, O 31%"}, {"frequency_cm-1": 97, "symmetry": "B2u (∥ b)", "relative_intensity": 1, "raman_active": false, "kinetic_energy": "Ba 74%"}, {"frequency_cm-1": 100, "symmetry": "B1u (∥ c)", "relative_intensity": 0, "raman_active": false, "kinetic_energy": "Ba 45%, Mn 25%, O 21%"}, {"frequency_cm-1": 121, "symmetry": "B2g", "relative_intensity": null, "raman_active": true, "kinetic_energy": "O 52%, Ba 21%, P 15%"}, {"frequency_cm-1": 122, "symmetry": "B1g", "relative_intensity": null, "raman_active": true, "kinetic_energy": "Mn 69%, O 29%"}, {"frequency_cm-1": 123, "symmetry": "B3u (∥ a)", "relative_intensity": 0, "raman_active": false, "kinetic_energy": "Mn 37%, Ba 34%, O 21%"}, {"frequency_cm-1": 126, "symmetry": "B1u (∥ c)", "relative_intensity": 0, "raman_active": false, "kinetic_energy": "Mn 50%, O 32%"}, {"frequency_cm-1": 127, "symmetry": "B3g", "relative_intensity": null, "raman_active": true, "kinetic_energy": "Mn 63%, O 22%"}, {"frequency_cm-1": 136, "symmetry": "Au", "relative_intensity": null, "raman_active": false, "kinetic_energy": "O 48%, Mn 41%"}, {"frequency_cm-1": 144, "symmetry": "B3u (∥ a)", "relative_intensity": 3, "raman_active": false, "kinetic_energy": "Mn 47%, O 33%, P 17%"}, {"frequency_cm-1": 147, "symmetry": "B1g", "relative_intensity": null, "raman_active": true, "kinetic_energy": "O 65%, Mn 23%"}, {"frequency_cm-1": 154, "symmetry": "B1u (∥ c)", "relative_intensity": 0, "raman_active": false, "kinetic_energy": "Mn 56%, O 35%"}, {"frequency_cm-1": 167, "symmetry": "B3g", "relative_intensity": null, "raman_active": true, "kinetic_energy": "O 64%, Mn 20%"}, {"frequency_cm-1": 168, "symmetry": "B2u (∥ b)", "relative_intensity": 0, "raman_active": false, "kinetic_energy": "O 58%, Mn 39%"}, {"frequency_cm-1": 171, "symmetry": "B3u (∥ a)", "relative_intensity": 6, "raman_active": false, "kinetic_energy": "O 70%, Mn 22%"}, {"frequency_cm-1": 177, "symmetry": "Ag", "relative_intensity": null, "raman_active": true, "kinetic_energy": "O 56%, P 24%", "motion": "shifts PO₄ groups"}, {"frequency_cm-1": 184, "symmetry": "B1u (∥ c)", "relative_intensity": 4, "raman_active": false, "kinetic_energy": "Mn 59%, O 34%"}, {"frequency_cm-1": 185, "symmetry": "B1g", "relative_intensity": null, "raman_active": true, "kinetic_energy": "O 74%, Mn 21%", "motion": "turns PO₄ groups"}, {"frequency_cm-1": 186, "symmetry": "B2u (∥ b)", "relative_intensity": 0, "raman_active": false, "kinetic_energy": "Mn 93%"}, {"frequency_cm-1": 191, "symmetry": "B2g", "relative_intensity": null, "raman_active": true, "kinetic_energy": "O 75%"}, {"frequency_cm-1": 196, "symmetry": "Au", "relative_intensity": null, "raman_active": false, "kinetic_energy": "O 66%, Mn 20%"}, {"frequency_cm-1": 204, "symmetry": "B3u (∥ a)", "relative_intensity": 0, "raman_active": false, "kinetic_energy": "O 85%", "motion": "turns PO₄ groups"}, {"frequency_cm-1": 207, "symmetry": "B3g", "relative_intensity": null, "raman_active": true, "kinetic_energy": "O 73%"}, {"frequency_cm-1": 210, "symmetry": "Ag", "relative_intensity": null, "raman_active": true, "kinetic_energy": "O 56%, P 22%, Ba 21%", "motion": "shifts PO₄ groups"}, {"frequency_cm-1": 213, "symmetry": "B1u (∥ c)", "relative_intensity": 6, "raman_active": false, "kinetic_energy": "O 53%, Ba 21%, P 19%", "motion": "shifts PO₄ groups"}, {"frequency_cm-1": 221, "symmetry": "B2u (∥ b)", "relative_intensity": 4, "raman_active": false, "kinetic_energy": "O 75%, P 19%", "motion": "shifts PO₄ groups"}, {"frequency_cm-1": 223, "symmetry": "B3g", "relative_intensity": null, "raman_active": true, "kinetic_energy": "O 69%, P 27%", "motion": "shifts PO₄ groups"}, {"frequency_cm-1": 224, "symmetry": "B2g", "relative_intensity": null, "raman_active": true, "kinetic_energy": "O 96%", "motion": "turns PO₄ groups"}, {"frequency_cm-1": 225, "symmetry": "B1u (∥ c)", "relative_intensity": 2, "raman_active": false, "kinetic_energy": "Mn 72%, O 23%"}, {"frequency_cm-1": 229, "symmetry": "B1g", "relative_intensity": null, "raman_active": true, "kinetic_energy": "O 66%, Mn 20%", "motion": "stretches Mn–O"}, {"frequency_cm-1": 230, "symmetry": "B2u (∥ b)", "relative_intensity": 3, "raman_active": false, "kinetic_energy": "O 72%, P 16%"}, {"frequency_cm-1": 233, "symmetry": "Au", "relative_intensity": null, "raman_active": false, "kinetic_energy": "O 83%", "motion": "turns PO₄ groups"}, {"frequency_cm-1": 243, "symmetry": "B1g", "relative_intensity": null, "raman_active": true, "kinetic_energy": "O 76%, Mn 20%", "motion": "turns PO₄ groups"}, {"frequency_cm-1": 243, "symmetry": "B3u (∥ a)", "relative_intensity": 0, "raman_active": false, "kinetic_energy": "O 51%, Mn 27%, P 21%", "motion": "shifts PO₄ groups"}, {"frequency_cm-1": 251, "symmetry": "B1u (∥ c)", "relative_intensity": 0, "raman_active": false, "kinetic_energy": "O 61%, Mn 27%"}, {"frequency_cm-1": 254, "symmetry": "B2g", "relative_intensity": null, "raman_active": true, "kinetic_energy": "O 49%, Mn 32%, P 19%"}, {"frequency_cm-1": 254, "symmetry": "B3g", "relative_intensity": null, "raman_active": true, "kinetic_energy": "O 73%, Mn 19%", "motion": "turns PO₄ groups"}, {"frequency_cm-1": 255, "symmetry": "Ag", "relative_intensity": null, "raman_active": true, "kinetic_energy": "O 77%, Mn 21%", "motion": "turns PO₄ groups"}, {"frequency_cm-1": 259, "symmetry": "B3u (∥ a)", "relative_intensity": 12, "raman_active": false, "kinetic_energy": "O 71%, Mn 24%", "motion": "turns PO₄ groups"}, {"frequency_cm-1": 266, "symmetry": "B1u (∥ c)", "relative_intensity": 8, "raman_active": false, "kinetic_energy": "O 65%, Mn 33%", "motion": "stretches Mn–O"}, {"frequency_cm-1": 267, "symmetry": "B3g", "relative_intensity": null, "raman_active": true, "kinetic_energy": "O 69%, P 18%", "motion": "stretches Mn–O"}, {"frequency_cm-1": 271, "symmetry": "Au", "relative_intensity": null, "raman_active": false, "kinetic_energy": "O 73%, Mn 24%", "motion": "turns PO₄ groups"}, {"frequency_cm-1": 276, "symmetry": "Ag", "relative_intensity": null, "raman_active": true, "kinetic_energy": "Mn 61%, O 33%"}, {"frequency_cm-1": 278, "symmetry": "B3u (∥ a)", "relative_intensity": 0, "raman_active": false, "kinetic_energy": "O 68%, Mn 27%", "motion": "stretches Mn–O"}, {"frequency_cm-1": 288, "symmetry": "B2u (∥ b)", "relative_intensity": 11, "raman_active": false, "kinetic_energy": "Mn 46%, O 45%", "motion": "stretches Mn–O"}, {"frequency_cm-1": 296, "symmetry": "B1g", "relative_intensity": null, "raman_active": true, "kinetic_energy": "O 89%", "motion": "turns PO₄ groups"}, {"frequency_cm-1": 300, "symmetry": "B3g", "relative_intensity": null, "raman_active": true, "kinetic_energy": "O 83%", "motion": "turns PO₄ groups"}, {"frequency_cm-1": 305, "symmetry": "B2u (∥ b)", "relative_intensity": 0, "raman_active": false, "kinetic_energy": "O 56%, Mn 42%"}, {"frequency_cm-1": 313, "symmetry": "Au", "relative_intensity": null, "raman_active": false, "kinetic_energy": "Mn 87%"}, {"frequency_cm-1": 313, "symmetry": "B2g", "relative_intensity": null, "raman_active": true, "kinetic_energy": "O 59%, Mn 36%", "motion": "stretches Mn–O"}, {"frequency_cm-1": 374, "symmetry": "B2g", "relative_intensity": null, "raman_active": true, "kinetic_energy": "O 96%", "motion": "bends PO₄ groups"}, {"frequency_cm-1": 387, "symmetry": "B3u (∥ a)", "relative_intensity": 12, "raman_active": false, "kinetic_energy": "O 58%, Mn 34%", "motion": "stretches Mn–O"}, {"frequency_cm-1": 395, "symmetry": "B1u (∥ c)", "relative_intensity": 3, "raman_active": false, "kinetic_energy": "O 52%, Mn 33%", "motion": "stretches Mn–O"}, {"frequency_cm-1": 400, "symmetry": "Au", "relative_intensity": null, "raman_active": false, "kinetic_energy": "O 98%", "motion": "bends PO₄ groups"}, {"frequency_cm-1": 401, "symmetry": "B2u (∥ b)", "relative_intensity": 0, "raman_active": false, "kinetic_energy": "O 88%", "motion": "bends PO₄ groups"}, {"frequency_cm-1": 412, "symmetry": "Ag", "relative_intensity": null, "raman_active": true, "kinetic_energy": "O 98%", "motion": "bends PO₄ groups"}, {"frequency_cm-1": 438, "symmetry": "B1g", "relative_intensity": null, "raman_active": true, "kinetic_energy": "O 98%", "motion": "bends PO₄ groups"}, {"frequency_cm-1": 445, "symmetry": "Ag", "relative_intensity": null, "raman_active": true, "kinetic_energy": "O 99%", "motion": "bends PO₄ groups"}, {"frequency_cm-1": 452, "symmetry": "B1u (∥ c)", "relative_intensity": 0, "raman_active": false, "kinetic_energy": "O 98%", "motion": "bends PO₄ groups"}, {"frequency_cm-1": 454, "symmetry": "Au", "relative_intensity": null, "raman_active": false, "kinetic_energy": "O 97%", "motion": "bends PO₄ groups"}, {"frequency_cm-1": 462, "symmetry": "B2g", "relative_intensity": null, "raman_active": true, "kinetic_energy": "O 97%", "motion": "bends PO₄ groups"}, {"frequency_cm-1": 465, "symmetry": "B2u (∥ b)", "relative_intensity": 1, "raman_active": false, "kinetic_energy": "O 90%", "motion": "bends PO₄ groups"}, {"frequency_cm-1": 472, "symmetry": "Au", "relative_intensity": null, "raman_active": false, "kinetic_energy": "O 94%", "motion": "bends PO₄ groups"}, {"frequency_cm-1": 474, "symmetry": "Ag", "relative_intensity": null, "raman_active": true, "kinetic_energy": "O 99%", "motion": "bends PO₄ groups"}, {"frequency_cm-1": 513, "symmetry": "B1g", "relative_intensity": null, "raman_active": true, "kinetic_energy": "O 74%, P 25%", "motion": "bends PO₄ groups"}, {"frequency_cm-1": 532, "symmetry": "B1u (∥ c)", "relative_intensity": 9, "raman_active": false, "kinetic_energy": "O 75%, P 18%", "motion": "bends PO₄ groups"}, {"frequency_cm-1": 538, "symmetry": "B3u (∥ a)", "relative_intensity": 3, "raman_active": false, "kinetic_energy": "O 68%, P 30%", "motion": "bends PO₄ groups"}, {"frequency_cm-1": 544, "symmetry": "B2g", "relative_intensity": null, "raman_active": true, "kinetic_energy": "O 69%, P 29%", "motion": "bends PO₄ groups"}, {"frequency_cm-1": 547, "symmetry": "B1g", "relative_intensity": null, "raman_active": true, "kinetic_energy": "O 75%, P 25%", "motion": "bends PO₄ groups"}, {"frequency_cm-1": 551, "symmetry": "B3g", "relative_intensity": null, "raman_active": true, "kinetic_energy": "O 75%, P 24%", "motion": "bends PO₄ groups"}, {"frequency_cm-1": 564, "symmetry": "B3u (∥ a)", "relative_intensity": 0, "raman_active": false, "kinetic_energy": "O 72%, P 22%", "motion": "bends PO₄ groups"}, {"frequency_cm-1": 567, "symmetry": "B1u (∥ c)", "relative_intensity": 0, "raman_active": false, "kinetic_energy": "O 72%, P 25%", "motion": "bends PO₄ groups"}, {"frequency_cm-1": 567, "symmetry": "B3g", "relative_intensity": null, "raman_active": true, "kinetic_energy": "O 82%, P 17%", "motion": "bends PO₄ groups"}, {"frequency_cm-1": 568, "symmetry": "B3u (∥ a)", "relative_intensity": 0, "raman_active": false, "kinetic_energy": "O 81%, P 17%", "motion": "bends PO₄ groups"}, {"frequency_cm-1": 581, "symmetry": "B3g", "relative_intensity": null, "raman_active": true, "kinetic_energy": "O 82%, P 18%", "motion": "bends PO₄ groups"}, {"frequency_cm-1": 588, "symmetry": "B2u (∥ b)", "relative_intensity": 11, "raman_active": false, "kinetic_energy": "O 81%, P 18%", "motion": "bends PO₄ groups"}, {"frequency_cm-1": 590, "symmetry": "B1u (∥ c)", "relative_intensity": 5, "raman_active": false, "kinetic_energy": "O 73%, P 25%", "motion": "bends PO₄ groups"}, {"frequency_cm-1": 594, "symmetry": "Ag", "relative_intensity": null, "raman_active": true, "kinetic_energy": "O 71%, P 28%", "motion": "bends PO₄ groups"}, {"frequency_cm-1": 599, "symmetry": "B2g", "relative_intensity": null, "raman_active": true, "kinetic_energy": "O 77%, P 23%", "motion": "bends PO₄ groups"}, {"frequency_cm-1": 604, "symmetry": "Ag", "relative_intensity": null, "raman_active": true, "kinetic_energy": "O 77%, P 23%", "motion": "bends PO₄ groups"}, {"frequency_cm-1": 619, "symmetry": "B2u (∥ b)", "relative_intensity": 3, "raman_active": false, "kinetic_energy": "O 71%, P 22%", "motion": "bends PO₄ groups"}, {"frequency_cm-1": 620, "symmetry": "Au", "relative_intensity": null, "raman_active": false, "kinetic_energy": "O 67%, P 27%", "motion": "bends PO₄ groups"}, {"frequency_cm-1": 812, "symmetry": "B1g", "relative_intensity": null, "raman_active": true, "kinetic_energy": "O 57%, P 43%", "motion": "stretches P–O antisymmetrically"}, {"frequency_cm-1": 836, "symmetry": "B3u (∥ a)", "relative_intensity": 100, "raman_active": false, "kinetic_energy": "O 57%, P 43%", "motion": "stretches P–O antisymmetrically"}, {"frequency_cm-1": 848, "symmetry": "B1u (∥ c)", "relative_intensity": 33, "raman_active": false, "kinetic_energy": "O 60%, P 40%", "motion": "stretches P–O antisymmetrically"}, {"frequency_cm-1": 893, "symmetry": "B2g", "relative_intensity": null, "raman_active": true, "kinetic_energy": "O 87%", "motion": "stretches P–O"}, {"frequency_cm-1": 906, "symmetry": "B3g", "relative_intensity": null, "raman_active": true, "kinetic_energy": "O 59%, P 41%", "motion": "stretches P–O antisymmetrically"}, {"frequency_cm-1": 908, "symmetry": "B2u (∥ b)", "relative_intensity": 8, "raman_active": false, "kinetic_energy": "O 89%", "motion": "stretches P–O"}, {"frequency_cm-1": 910, "symmetry": "Au", "relative_intensity": null, "raman_active": false, "kinetic_energy": "O 88%", "motion": "stretches P–O"}, {"frequency_cm-1": 911, "symmetry": "Ag", "relative_intensity": null, "raman_active": true, "kinetic_energy": "O 91%", "motion": "stretches P–O"}, {"frequency_cm-1": 948, "symmetry": "B1u (∥ c)", "relative_intensity": 3, "raman_active": false, "kinetic_energy": "O 96%", "motion": "stretches P–O symmetrically"}, {"frequency_cm-1": 957, "symmetry": "B3u (∥ a)", "relative_intensity": 23, "raman_active": false, "kinetic_energy": "O 58%, P 42%", "motion": "stretches P–O antisymmetrically"}, {"frequency_cm-1": 960, "symmetry": "Ag", "relative_intensity": null, "raman_active": true, "kinetic_energy": "O 98%", "motion": "stretches P–O symmetrically"}, {"frequency_cm-1": 989, "symmetry": "B2g", "relative_intensity": null, "raman_active": true, "kinetic_energy": "O 64%, P 35%", "motion": "stretches P–O antisymmetrically"}, {"frequency_cm-1": 1021, "symmetry": "Au", "relative_intensity": null, "raman_active": false, "kinetic_energy": "O 72%, P 28%", "motion": "stretches P–O antisymmetrically"}, {"frequency_cm-1": 1032, "symmetry": "B2u (∥ b)", "relative_intensity": 24, "raman_active": false, "kinetic_energy": "O 70%, P 30%", "motion": "stretches P–O antisymmetrically"}, {"frequency_cm-1": 1035, "symmetry": "Ag", "relative_intensity": null, "raman_active": true, "kinetic_energy": "O 62%, P 38%", "motion": "stretches P–O antisymmetrically"}, {"frequency_cm-1": 1037, "symmetry": "B1u (∥ c)", "relative_intensity": 23, "raman_active": false, "kinetic_energy": "O 61%, P 39%", "motion": "stretches P–O antisymmetrically"}, {"frequency_cm-1": 1051, "symmetry": "B2g", "relative_intensity": null, "raman_active": true, "kinetic_energy": "O 67%, P 33%", "motion": "stretches P–O antisymmetrically"}, {"frequency_cm-1": 1060, "symmetry": "Ag", "relative_intensity": null, "raman_active": true, "kinetic_energy": "O 63%, P 37%", "motion": "stretches P–O antisymmetrically"}, {"frequency_cm-1": 1090, "symmetry": "B2u (∥ b)", "relative_intensity": 16, "raman_active": false, "kinetic_energy": "O 55%, P 45%", "motion": "stretches P–O antisymmetrically"}, {"frequency_cm-1": 1096, "symmetry": "B1g", "relative_intensity": null, "raman_active": true, "kinetic_energy": "O 56%, P 44%", "motion": "stretches P–O antisymmetrically"}, {"frequency_cm-1": 1098, "symmetry": "B3g", "relative_intensity": null, "raman_active": true, "kinetic_energy": "O 56%, P 44%", "motion": "stretches P–O antisymmetrically"}, {"frequency_cm-1": 1107, "symmetry": "B3g", "relative_intensity": null, "raman_active": true, "kinetic_energy": "O 54%, P 46%", "motion": "stretches P–O antisymmetrically"}, {"frequency_cm-1": 1112, "symmetry": "B3u (∥ a)", "relative_intensity": 3, "raman_active": false, "kinetic_energy": "O 55%, P 45%", "motion": "stretches P–O antisymmetrically"}, {"frequency_cm-1": 1117, "symmetry": "B1u (∥ c)", "relative_intensity": 32, "raman_active": false, "kinetic_energy": "O 56%, P 44%", "motion": "stretches P–O antisymmetrically"}]}, "ground_state": {"method": "r²SCAN+U", "program": "dft", "energy_above_hull_meV_per_atom": 0, "magnetic_order": "ferromagnetic", "kind_of_order_is_decided_in_this_method": false}, "notes_on_the_results": {"notes": ["The Born charges, as means over directions and each element's atoms, are 2.72 for Ba, 2.84 for Mn, 3.82 for P and −1.89 for O. A line's dipole needn't follow from the mean Born charges, since their principal values run from 2.13 to 4.44 for Mn, from 3.09 to 5.22 for P and from −4.10 to −0.80 for O.", "The remaining notes are on the crystal's structure and ground state.", "The magnetic order is undecided, since the lowest states are too close to rank with confidence.", "The gap depends on the order: in r²SCAN+U and on the same k-points, another state, with opposed spins and no net moment, has a gap that is 0.09 eV wider."]}, "run_times": {"this_property": ["r²SCAN+U finite-difference Γ-point phonons with their ground state (38 atoms, 96 k-points, spin-polarised): 85 min on 16 vCPUs (AMD EPYC).", "r²SCAN+U single point with Berry-phase polarisation, 35 runs (38 atoms, 6×6×6 k-mesh, spin-polarised): 4.9 to 15 min each on 32 vCPUs (AMD EPYC), summing to 6.1 h.", "HSE06 single point (38 atoms, 24 k-points, spin-polarised): 15 min on 16 vCPUs (AMD EPYC).", "HSE06 DFPT permittivity and Born charges with their ground state (38 atoms, 24 k-points, spin-polarised): 2.3 h on 32 vCPUs (AMD EPYC).", "Together these used 296 vCPU-hours."]}}